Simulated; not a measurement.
{"title": "On bare monoclinic ZrO₂(-111), SiCl₄ converts the oxide: one Zr atom leaves with Cl ligands, and the rest of the reagent stays", "sort": "conversion", "process": "A model of a step in thermal atomic layer etching. Materials and reagents are varied systematically, so this pair needn't be a known or workable etch.", "surface": "bare monoclinic ZrO₂(-111). The reacting atom is one of the top Zr atoms, chosen for its low coordination. It starts with 6 O as neighbours.", "notation": "Each energy is that of its equation's right side less the left, so it's negative where energy is released. What isn't in square brackets is a gas.", "series": [{"series": "On oxides, SiCl₄ converts the oxide: a metal atom leaves with Cl ligands, and the rest of the reagent stays", "what_changes": "the surface", "here": "bare monoclinic ZrO₂(-111)"}, {"series": "On bare monoclinic ZrO₂(-111), a reagent converts the oxide: one Zr atom leaves with Cl ligands, and the rest of the reagent stays", "what_changes": "the reagent", "here": "SiCl₄"}, {"series": "On bare monoclinic ZrO₂(-111), MCl₄ converts the oxide: one Zr atom leaves with Cl ligands, and the rest of the reagent stays", "what_changes": "the central atom M", "here": "Si"}], "method": {"slab": "The slab was cut from the bulk crystal, with 3 trilayers, of which the lowest is held. Its back is bare and relaxed. For this record DFT relaxed all but the 36 held atoms of the slab's 108 (Zr₃₆O₇₂), in a periodic cell of 11.97 by 12.18 Å at 114° (1.33 nm²) that is 27.5 Å high.", "dft": "Plane-wave PAW DFT in our DFT code, with a cutoff of 570 eV (around which the plane waves fade out), the Γ point alone, Gaussian smearing of 0.02 eV and a dipole correction. Each gas is one molecule in a box, at the same cutoff. Structures were converged on r²SCAN+rVV10's own forces, to 0.03 eV/Å unless a doubt says otherwise, by our optimiser, in which a learned potential only chooses the next point. Each energy is then a single point with a search for lower electronic states, magnetic ones included. The values in HSE06-D3(BJ), rev-vdW-DF2, RPBE and ωB97M-V are such single points on r²SCAN+rVV10's structures, and not those methods' own minima or saddles. RPBE has no dispersion term, so can put a state that dispersion binds, as it does a large adsorbed molecule, far too high.", "search": "Each changed surface was searched with the potential PET-MAD-S 1.6, learned from r²SCAN without spin, with D3(BJ) added, in 432 relaxations from random starts, short hot dynamics, ligands placed anew and hops of anions. Only forms in which every ligand is whole and bonded to some metal atom or the new centre, and no other metal atom has moved by over 1.6 Å, were counted. Those counts include a deeper search, from new starts and with more moves of anions, for the surface with 1 Si in place of its Zr atom. Molecules' shapes and spins were searched with the learned potential OrbMol-v2. DFT relaxed the lowest one or few of each, and its own lowest is given. A lower form may exist."}, "known_errors": ["This sort of step hasn't been checked against measurements on surfaces.", "A search with twice the effort and another seed led DFT to a form of one of the changed surfaces over 0.1 eV lower in 11 of 46 repeated cases (by up to 1.33 eV). Those repeats were made without any deeper search. On halides, slabs with 1.5 to 2.1 times the atoms changed 12 cases' energies by 0.076 eV on average (2.1% of their mean size), and by at most 0.22. VASP, on the same structures and where it found the same total moments, changed 26 cases' energies by 0.035 eV on average (1.3% of their mean size), and by at most 0.18. A finer k-mesh changed 24 cases' energies by 0.007 eV on average (0.2% of their mean size), and by at most 0.08.", "With two or more ligands on the atom, one search alone can miss a far lower form. ", "Molecules and crystals passed our check of the changes between like cases, against measured or tabulated enthalpies, which include the vibrations that these energies lack. r²SCAN+rVV10's mean errors, with their shares of the enthalpies' mean size, were 0.17 eV (5%) for 19 sublimations of halides, 0.10 eV (9%) for 13 gaseous dimers and adducts, 0.31 eV (33%) for 9 gas reactions that each exchange two to four F for Cl (half of it from InF₃ alone) and 0.33 eV (35%) for 4 reactions that form gaseous acetylacetonates. In the first two groups its values mostly lie above the enthalpies. On r²SCAN+rVV10's structures the four shares were 4, 8, 50 and 52% in HSE06-D3(BJ); 11, 10, 39 and 46% in rev-vdW-DF2; 43, 42, 41 and 53% in RPBE; 4, 5, 35 and 24% in ωB97M-V.", "Energies are electronic ones, extrapolated to no smearing, with no zero-point, thermal or entropy terms and no spin–orbit coupling. They hold for this slab and coverage, and the slab's size wasn't varied for this case.", "These are differences between minima. No barrier was calculated, nor any decomposition of the ligands, and each gas is the one written molecule, though some would condense or form larger ones.", "A conversion counts from the free reagent and the bare surface, so it includes the binding of all that stays. The merely adsorbed reagent may lie far lower, so a negative value doesn't show that the oxide is etched."], "values": [{"quantity": "energy of the conversion", "definition": "[the starting surface] + SiCl₄ → [the surface with 1 Si in place of its Zr atom] + ZrCl₄", "eV": {"r²SCAN+rVV10": 0.94, "HSE06-D3(BJ)": 1.12, "rev-vdW-DF2": 0.85, "RPBE": 0.36, "ωB97M-V": 1.1}, "agreement": "The 4 methods with dispersion agree on the sign, and span 0.27 eV, or 29% of r²SCAN+rVV10's value. RPBE, without dispersion, has the same sign as r²SCAN+rVV10."}], "states": {"about": "All of these are r²SCAN+rVV10's, unless a key names another method. An atom's number is its place in the cell, and a bonded neighbour is any atom within about 1.3 times the sum of the covalent radii. A slab's gap and edges are those of the whole thin slab at its k-points, surface states and underside included, so they aren't the material's own. Where a molecule has no bound empty level, its LUMO is a state of its box. The dipole is the whole cell's, and is positive where its positive end is on top. Numbers differ from state to state. Positions are those of the reacting atom, its ligands and their bonded neighbours, or of the atoms around a vacancy, with the vacuum along +z.", "each": [{"state": "the starting surface", "formula": "Zr₃₆O₇₂", "bonded_neighbours_Å": {"Zr99": "O106 1.98, O75 2.00, O96 2.13, O78 2.26, O105 2.27, O102 2.28"}, "bonds_that_tie_it_to_the_surface_Å": {"Zr99": [1.98, 2.0, 2.13, 2.26, 2.27, 2.28]}, "bader_charges_e": {"Zr99": 2.65}, "gap_eV": {"r²SCAN+rVV10": 4.17, "HSE06-D3(BJ)": 5.26}, "band_edges_from_the_vacuum_eV": {"r²SCAN+rVV10": {"highest_filled": -6.88, "lowest_empty": -2.71}, "HSE06-D3(BJ)": {"highest_filled": -7.57, "lowest_empty": -2.31}}, "dipole_e_Å": 0.0, "positions_Å": "O75 -0.26 2.79 12.31; O78 -3.07 3.64 12.66; O96 0.11 5.24 13.88; Zr99 -1.19 3.55 13.91; O102 -2.42 1.66 14.27; O105 -2.34 5.45 14.36; O106 0.34 2.67 14.81"}, {"state": "SiCl₄", "formula": "SiCl₄", "bonded_neighbours_Å": {"Si1": "Cl3 2.02, Cl2 2.02, Cl5 2.02, Cl4 2.02"}, "bader_charges_e": {"Si1": 3.03, "Cl5": -0.76}}, {"state": "the surface with 1 Si in place of its Zr atom", "formula": "Zr₃₅SiO₇₂", "other_starts_relaxed_by_dft_lie_higher_by_eV": [0.29, 0.34, 0.44], "bonded_neighbours_Å": {"Si108": "O105 1.64, O75 1.66, O96 1.66, O78 1.68, Zr82 2.91"}, "bonds_that_tie_it_to_the_surface_Å": {"Si108": [1.64, 1.66, 1.66, 1.68]}, "bader_charges_e": {"Si108": 3.29}, "gap_eV": {"r²SCAN+rVV10": 4.01, "HSE06-D3(BJ)": 5.12}, "band_edges_from_the_vacuum_eV": {"r²SCAN+rVV10": {"highest_filled": -7.15, "lowest_empty": -3.14}, "HSE06-D3(BJ)": {"highest_filled": -7.89, "lowest_empty": -2.77}}, "dipole_e_Å": -0.28, "positions_Å": "O75 -0.15 2.93 12.17; O78 -2.51 3.61 13.14; Zr82 1.41 1.84 13.32; O96 -0.16 5.14 13.60; O105 0.01 2.76 14.54; Si108 -0.87 3.64 13.48"}, {"state": "ZrCl₄", "formula": "ZrCl₄", "bonded_neighbours_Å": {"Zr1": "Cl5 2.32, Cl2 2.32, Cl4 2.32, Cl3 2.32"}, "bader_charges_e": {"Zr1": 2.35, "Cl2": -0.59, "Cl3": -0.59, "Cl4": -0.59, "Cl5": -0.59}, "homo_lumo_gap_eV": {"r²SCAN+rVV10": 5.3, "HSE06-D3(BJ)": 6.2}, "positions_Å": "Zr1 7.98 7.99 7.93; Cl2 9.73 6.72 7.08; Cl3 6.27 6.58 8.64; Cl4 8.74 9.26 9.72; Cl5 7.17 9.41 6.27"}]}, "run_times": ["r²SCAN+rVV10 relaxation in our DFT code, with the learned potential PET-MAD choosing the steps, 5 runs (108 atoms): 32 to 110 s each on 16 vCPUs (AMD EPYC).", "r²SCAN+rVV10 single point in our DFT code, with a search for lower electronic states, 5 runs (108 atoms): 66 to 166 s each on 16 vCPUs (AMD EPYC, Intel Xeon).", "search for low forms with the learned potential PET-MAD and D3(BJ), 3 runs (108 to 111 atoms): 2,020 to 3,401 s each on 16 vCPUs (AMD EPYC, Intel Xeon).", "search for low forms with the learned potential PET-MAD and D3(BJ), 2 runs (108 to 111 atoms): 1,792 to 2,085 s each on 32 vCPUs (AMD EPYC, Intel Xeon).", "rev-vdW-DF2 single point in our DFT code, with a search for lower electronic states, 2 runs (108 atoms): 32 to 44 s each on 16 vCPUs (AMD EPYC).", "RPBE single point in our DFT code, with a search for lower electronic states, 2 runs (108 atoms): 24 to 80 s each on 16 vCPUs (AMD EPYC).", "HSE06-D3(BJ) single point in our DFT code, with a search for lower electronic states, 2 runs (108 atoms): 16 to 20 s each on one H200.", "ωB97M-V single point in our DFT code, with a search for lower electronic states, 2 runs (108 atoms): 36 to 41 s each on one H200.", "search for a molecule's low forms with the learned potential OrbMol-v2, 2 runs (5 atoms): 11 to 13 s each on 8 vCPUs (AMD EPYC, Intel Xeon).", "r²SCAN+rVV10 relaxation of a molecule in our DFT code, with the learned potential OrbMol-v2 choosing the steps, 2 runs (5 atoms): 17 s each on 16 vCPUs (AMD EPYC).", "r²SCAN+rVV10 single point of a molecule in our DFT code, with a search for lower electronic states, 2 runs (5 atoms): 31 to 36 s each on 8 vCPUs (AMD EPYC).", "rev-vdW-DF2 single point of a molecule in our DFT code, with a search for lower electronic states, 2 runs (5 atoms): 20 s each on 8 vCPUs (AMD EPYC).", "RPBE single point of a molecule in our DFT code, with a search for lower electronic states, 2 runs (5 atoms): 10 s each on 8 vCPUs (AMD EPYC).", "HSE06-D3(BJ) single point of a molecule in our DFT code, with a search for lower electronic states (5 atoms): 25 s on 8 vCPUs (AMD EPYC).", "ωB97M-V single point of a molecule in our DFT code, with a search for lower electronic states (5 atoms): 87 s on 8 vCPUs (AMD EPYC).", "HSE06-D3(BJ) single point of a molecule in our DFT code, with a search for lower electronic states (5 atoms): 12 s on one H200.", "ωB97M-V single point of a molecule in our DFT code, with a search for lower electronic states (5 atoms): 21 s on one H100."]}